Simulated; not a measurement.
{"formula": "Mg4GaSn", "space_group": "P4/mmm", "property": "relaxed structure and formation energy", "method": {"name": "r²SCAN", "program": "dft", "known_error": "On alloys and other crystals with few anions or none in our tests, it missed measured formation enthalpies by 0.05 eV per atom and volumes by 1.5% on average. Its competing phases and elements may have used any of our builds. Put on one zero, their energies agreed within 0.13 meV per atom in nine of ten, but about one magnetic run in fifty ended in another state."}, "notes": ["A learned potential took the relaxation's first steps, and DFT finished it. No distortion of lower symmetry was looked for, except any that an order of spins or orbitals brings, so the crystal may be unstable against one.", "The values with spin–orbit coupling rest on a further run, with no atom moved. All the others leave it out.", "The hull is built from a list of measured and predicted phases of these elements, in the same method. Most of those were relaxed by a learned potential and then loosely by DFT, which in a few left the potential's cell as it was.", "The states at the Fermi level are averaged over about 0.1 eV.", "The formation energy is relative to hcp Mg, α-Ga and grey Sn.", "Our list of phases has no other structure of this formula, so none was compared.", "r²SCAN puts grey tin, the reference for Sn, about 0.1 eV per atom too far below white tin, the metal (against the real difference in Mehl et al., arXiv:2010.07168). So a metal's formation energy can be about 0.1 eV too high for each Sn atom, as our fit to measured intermetallics also finds, with a wide scatter. That changes its energy above the hull only where elemental Sn is a competing phase."], "structure": {"cell": {"a": 4.66, "c": 6.658}, "sites": [["Mg", "4i", 0, 0.5, 0.2364], ["Ga", "1a", 0, 0, 0], ["Sn", "1d", 0.5, 0.5, 0.5]], "relaxed_in": "r²SCAN", "before_relaxation": {"source": "a calculated one from the Alexandria database", "space_group": "P4/mmm", "cell": {"a": 4.682, "c": 6.734}, "sites": [["Mg", "4i", 0, 0.5, 0.2361], ["Ga", "1a", 0, 0, 0], ["Sn", "1d", 0.5, 0.5, 0.5]]}}, "values": {"formation_energy_eV_per_atom": -0.173, "energy_above_hull_meV_per_atom": 34, "cohesive_energy_eV_per_atom": 2.33, "band_gap_eV": 0.0, "states_at_fermi_level_per_eV_per_atom": 0.37, "unenhanced_sommerfeld_coefficient_mJ_per_K2_per_mol_of_atoms": 0.87, "density_g_per_cm3": 3.28, "volume_Å3_per_atom": 24.1, "magnetic_order": "none", "formation_energy_with_spin_orbit_eV_per_atom": -0.175, "band_gap_with_spin_orbit_eV": 0.0, "states_at_fermi_level_with_spin_orbit_per_eV_per_atom": 0.36, "dimensions_of_bonding": 3, "is_polar": false, "nearest_neighbours_Å": {"Mg–Ga": 2.81, "Mg–Sn": 2.92}, "neighbours": {"Mg": "2 Ga at 2.81 Å, 2 Sn at 2.92 Å and 6 Mg (1 at 3.15, 4 at 3.30 and 1 at 3.51 Å)", "Ga": "8 Mg at 2.81 Å [cube]", "Sn": "8 Mg at 2.92 Å [cube]"}, "lowest_mixture_of_other_formulas": [{"formula": "Mg2Ga", "space_group": "P-62c", "share_of_atoms": 0.5, "formation_energy_eV_per_atom": -0.154, "structure_is_from": "the Materials Project"}, {"formula": "Mg2Sn", "space_group": "Fm-3m", "share_of_atoms": 0.5, "formation_energy_eV_per_atom": -0.26, "structure_is_from": "the Materials Project"}], "energy_above_that_mixture_meV_per_atom": 34}, "notes_on_the_results": {"notes": ["No lower state came from starting with parallel or opposed spins."]}, "run_times": {"relaxation_and_ground_state": ["The learned potential PET-MAD, first guess at the structure, which DFT may not use (6 atoms): 15 s on 4 vCPUs (AMD EPYC).", "r²SCAN single point, 10 runs: from 4 s (6 atoms, 216 k-points, light settings) to 14 s (12 atoms, 108 k-points, spin-polarised, light settings) on 4 vCPUs, summing to 92 s.", "r²SCAN relaxation (6 atoms, 256 k-points, 4 steps): 13 s on 4 vCPUs (AMD EPYC).", "r²SCAN single point with band energies (6 atoms, 294 k-points, bands at 157 k-points): 11 s on 4 vCPUs (AMD EPYC).", "r²SCAN single point with density of states (6 atoms, 245 k-points, 1,960-point k-mesh for the density of states): 21 s on 4 vCPUs (Intel Xeon).", "r²SCAN+SOC single point with density of states (6 atoms, 245 k-points, 1,960-point k-mesh for the density of states): 12 s on 16 vCPUs (AMD EPYC).", "Together these used 13 vCPU-minutes."]}}